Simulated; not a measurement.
{"formula": "Tc", "space_group": "P6_3/mmc", "property": "sound speeds, the Debye temperature, and rough estimates of the thermal conductivity", "method": {"name": "Christoffel's equation for sound, starting from the crystal as relaxed in LAK", "program": "VASP 6.6.1", "in_general": "The elastic constants, from strained cells in the ground state's own method, give the speeds and the Debye temperature. Cahill's model gives the conductivity of a glass, and Slack's formula a rough one for the crystal, with no scattering calculated and the anharmonicity guessed from Poisson's ratio. In our test on 51 measured crystals, with r²SCAN's elastic constants, Slack's was typically off by a factor of 2.6, either way. The ground state's own program gives the stresses. Our own scripts fit the elastic constants to them, and apply the published formulas."}, "caution": "Some of these results are doubtful; see the notes after them.", "values": {"longitudinal_sound_speed_of_a_polycrystal_in_km/s": null, "shear_sound_speed_of_a_polycrystal_in_km/s": null, "Debye_mean_of_the_sound_speeds_in_km/s": null, "highest_sound_speed_in_any_direction_in_km/s": null, "lowest_sound_speed_in_any_direction_in_km/s": null, "acoustic_impedance_of_a_polycrystal_in_MRayl": null, "Debye_temperature_from_the_elastic_constants_in_K": null, "least_lattice_thermal_conductivity_at_300_K_by_Cahill's_model_in_W/(m_K)": null, "lattice_thermal_conductivity_at_300_K_by_Slack's_formula_in_W/(m_K)": null}, "structure": {"cell": {"a": 2.767, "c": 4.44}, "sites": [["Tc", "2c", "1/3", "2/3", 0.25]], "relaxed_in": "LAK", "starting_structure": "a measured one from the Crystallography Open Database"}, "notes_on_the_results": {"notes": ["Sound, from the elastic constants by VASP's LAK: there are no speeds to give.", "Stiffness: a strain of about 2% moves atoms by up to 0.07 Å, which gains up to 11 meV per atom, so the crystal is unstable or nearly so, and there are no reliable elastic constants.", "A linear fit to the stresses all the same gives, in GPa, C₁₁ = 455, C₁₂ = 223, C₁₃ = 172, C₃₃ = 501, C₄₄ = 78.9 (atoms relaxed under strains of about 2%, x along a and y in the plane of a and b). Hill's mean of those gives a bulk modulus of 283 GPa and a shear modulus of 107 GPa. These numbers may be far off, and don't count as results."]}, "run_times": {"this_calculation": ["The learned potential PET-OMat, finite-difference Hessian to precondition DFT's relaxation, 4 runs (2 atoms): 1 to 10 s each on 4 vCPUs (AMD EPYC), summing to 22 s.", "VASP, LAK relaxation in a fixed cell for the elastic constants, 2 runs (2 atoms, 15,979 k-points, 1 step): 60 s to 2.0 min each on 16 vCPUs (AMD EPYC).", "VASP, LAK relaxation in a fixed cell for the elastic constants, 2 runs (2 atoms, 15,979 k-points): 31 min (12 steps) and 50 min (15 steps) on 32 vCPUs (AMD EPYC).", "VASP, LAK single point for the elastic constants (2 atoms, 15,979 k-points): 53 s on 16 vCPUs (AMD EPYC).", "Together these used 44 vCPU-hours."]}}